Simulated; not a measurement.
{"material": "amorphous Hf₀.₈Ti₀.₂O₁.₂₂N₀.₅₂ on 4H-SiC", "family": "amorphous insulators on GaN and silicon carbide", "design": {"channel": "4H-SiC", "host": "Hf", "guest": "Ti", "share": 0.2, "nitrogen": 0.3}, "what": "one periodic stack of amorphous Hf₀.₈Ti₀.₂O₁.₂₂N₀.₅₂ and 4H-SiC(0001), with two interfaces", "formula": "Hf29Ti7C120H24N22O51Si120", "method": "Quenched from the melt with the learned potential PET-MAD, and partly relaxed in r²SCAN with the channel's inner planes held. The barriers use this stack's line-up, HSE06 edges for the channel, and dielectric-dependent PBE0 edges for the vibrating glass. The channel is two mirrored halves, whose backs are capped with hydrogen and face each other across a gap.", "check_against_measurements": {"summary": "Barriers for holes were compared with 18 photoemission values from three groups, mostly of simple oxides on GaN. A change of insulator within one group's values was 0.63 eV off, against 1.03 eV for predicting no change, but among the metal oxides alone it was hardly better than predicting no change. Barriers for electrons failed the same check (1.6 eV off, no better than no change), and oxynitrides, the interface's own dipole and the other properties are unchecked.", "properties": {"barrier for holes": {"bar": "missed, with an error in a change of 0.63 eV, where 0.5 was allowed and predicting no change gives 1.03", "least_change_taken_as_resolved": "0.65 eV"}}, "failed": {"barrier for electrons": "an error in a change of 1.63 eV, against a bar of 0.50 and 1.60 for predicting no change"}}, "known_limit": "Against 12 measured cases on GaN and SiC, ten of this method's conduction edges were within about 0.8 eV, as often high as low. MgO's was about 3 eV too low, and that of an oxide of Al and Ti 1.5 eV too high. So a change in the barrier for electrons between insulators was no better than predicting none.", "caveats": ["By our own rule, a cell is partly crystallised if its cations' strongest Bragg peak is over half a perfect crystal's. Glassy ones have 0.15 to 0.4 of it, and some lie between.", "The hybrid's gaps of these glasses can miss those of real films by about 2 eV either way. Silica's is 9.9 eV against a measured 8.9 (Afanas'ev and Stesmans, 2000), and MgO's barriers on GaN are 2.3 eV for holes and 0.1 for electrons, against a measured 1.2 and 2.8 (Supardan and colleagues, 2019)."], "against_photoemission": "This very pair wasn't compared. In the check's HfO₂ on 4H-SiC, the insulator's conduction edge over the channel's valence edge is 0.23 eV above one group's measured value, and the barrier for holes is 0.57 eV above one group's measured value. Nitrogen moves the valence edge, and this design may miss by another amount.", "quench_ps": 13.8, "partly_crystallised": false, "strongest_bragg_peak_of_the_cations": 0.272, "barriers_ev": {"electrons": 0.099, "holes": 0.757}, "r2scan_gap_at_one_k_point_ev": 2.025, "largest_force_left_ev_angstrom": 0.074, "structure_from_learned_potential": {"lattice_angstrom": [[9.228, 5.328, 0.0], [-9.228, 5.328, 0.0], [0.0, 0.0, 43.95]], "sites_fractional": [["Si", 0.0047, 0.5043, 0.6224], ["Si", 0.1663, 0.8343, 0.6238], ["Si", 0.0014, 0.0054, 0.6251], ["Si", 0.1722, 0.3377, 0.6241], ["Si", 0.3339, 0.6713, 0.6231], ["Si", 0.3374, 0.1685, 0.622], ["Si", 0.5047, 0.5037, 0.6242], ["Si", 0.671, 0.838, 0.6246], ["Si", 0.5041, 0.0029, 0.6236], ["Si", 0.6692, 0.3391, 0.6233], ["Si", 0.8347, 0.6702, 0.6249], ["Si", 0.8391, 0.1734, 0.6247], ["C", 0.1694, 0.671, 0.6083], ["C", 0.3355, 0.0001, 0.6097], ["C", 0.1692, 0.1694, 0.6096], ["C", 0.3375, 0.505, 0.6101], ["C", 0.5031, 0.8358, 0.6098], ["C", 0.5028, 0.3375, 0.6087], ["C", 0.6688, 0.6706, 0.6098], ["C", 0.835, 0.0044, 0.61], ["C", 0.6702, 0.1708, 0.6098], ["C", 0.8365, 0.5044, 0.6096], ["C", 0.0014, 0.8377, 0.6104], ["C", 0.0045, 0.3361, 0.6092], ["Si", 0.1671, 0.6675, 0.5659], ["Si", 0.3335, 0.9995, 0.5664], ["Si", 0.1665, 0.167, 0.5665], ["Si", 0.334, 0.5008, 0.5666], ["Si", 0.5007, 0.8337, 0.5665], ["Si", 0.5006, 0.3344, 0.5661], ["Si", 0.6669, 0.6674, 0.5667], ["Si", 0.8334, 0.0007, 0.5667], ["Si", 0.6675, 0.1672, 0.5665], ["Si", 0.8336, 0.5008, 0.5665], ["Si", 1.0, 0.834, 0.5669], ["Si", 0.0006, 0.3333, 0.5663], ["C", 0.1667, 0.5, 0.552], ["C", 0.3333, 0.8333, 0.552], ["C", 0.1667, 1.0, 0.552], ["C", 0.3333, 0.3333, 0.552], ["C", 0.5, 0.6667, 0.552], ["C", 0.5, 0.1667, 0.552], ["C", 0.6667, 0.5, 0.552], ["C", 0.8333, 0.8333, 0.552], ["C", 0.6667, 1.0, 0.552], ["C", 0.8333, 0.3333, 0.552], ["C", 0.0, 0.6667, 0.552], ["C", 0.0, 0.1667, 0.552], ["Si", 0.1667, 0.5, 0.509], ["Si", 0.3333, 0.8333, 0.509], ["Si", 0.1667, 1.0, 0.509], ["Si", 0.3333, 0.3333, 0.509], ["Si", 0.5, 0.6667, 0.509], ["Si", 0.5, 0.1667, 0.509], ["Si", 0.6667, 0.5, 0.509], ["Si", 0.8333, 0.8333, 0.509], ["Si", 0.6667, 1.0, 0.509], ["Si", 0.8333, 0.3333, 0.509], ["Si", 0.0, 0.6667, 0.509], ["Si", 0.0, 0.1667, 0.509], ["C", 0.1667, 0.6667, 0.4946], ["C", 0.3333, 0.0, 0.4946], ["C", 0.1667, 0.1667, 0.4946], ["C", 0.3333, 0.5, 0.4946], ["C", 0.5, 0.8333, 0.4946], ["C", 0.5, 0.3333, 0.4946], ["C", 0.6667, 0.6667, 0.4946], ["C", 0.8333, 0.0, 0.4946], ["C", 0.6667, 0.1667, 0.4946], ["C", 0.8333, 0.5, 0.4946], ["C", 0.0, 0.8333, 0.4946], ["C", 0.0, 0.3333, 0.4946], ["Si", 0.1667, 0.6667, 0.4517], ["Si", 0.3333, 0.0, 0.4517], ["Si", 0.1667, 0.1667, 0.4517], ["Si", 0.3333, 0.5, 0.4517], ["Si", 0.5, 0.8333, 0.4517], ["Si", 0.5, 0.3333, 0.4517], ["Si", 0.6667, 0.6667, 0.4517], ["Si", 0.8333, 0.0, 0.4517], ["Si", 0.6667, 0.1667, 0.4517], ["Si", 0.8333, 0.5, 0.4517], ["Si", 0.0, 0.8333, 0.4517], ["Si", 0.0, 0.3333, 0.4517], ["C", 1.0, 0.5, 0.4375], ["C", 0.1667, 0.8333, 0.4375], ["C", 0.0, 0.0, 0.4375], ["C", 0.1667, 0.3333, 0.4375], ["C", 0.3333, 0.6667, 0.4375], ["C", 0.3333, 0.1667, 0.4375], ["C", 0.5, 0.5, 0.4375], ["C", 0.6667, 0.8333, 0.4375], ["C", 0.5, 1.0, 0.4375], ["C", 0.6667, 0.3333, 0.4375], ["C", 0.8333, 0.6667, 0.4375], ["C", 0.8333, 0.1667, 0.4375], ["Si", 1.0, 0.5, 0.3944], ["Si", 0.1667, 0.8333, 0.3944], ["Si", 0.0, 0.0, 0.3944], ["Si", 0.1667, 0.3333, 0.3944], ["Si", 0.3333, 0.6667, 0.3944], ["Si", 0.3333, 0.1667, 0.3944], ["Si", 0.5, 0.5, 0.3944], ["Si", 0.6667, 0.8333, 0.3944], ["Si", 0.5, 1.0, 0.3944], ["Si", 0.6667, 0.3333, 0.3944], ["Si", 0.8333, 0.6667, 0.3944], ["Si", 0.8333, 0.1667, 0.3944], ["C", 0.1667, 0.6667, 0.38], ["C", 0.3333, 0.0, 0.38], ["C", 0.1667, 0.1667, 0.38], ["C", 0.3333, 0.5, 0.38], ["C", 0.5, 0.8333, 0.38], ["C", 0.5, 0.3333, 0.38], ["C", 0.6667, 0.6667, 0.38], ["C", 0.8333, 0.0, 0.38], ["C", 0.6667, 0.1667, 0.38], ["C", 0.8333, 0.5, 0.38], ["C", 0.0, 0.8333, 0.38], ["C", 0.0, 0.3333, 0.38], ["H", 0.1667, 0.6667, 0.3557], ["H", 0.3333, 0.0, 0.3557], ["H", 0.1667, 0.1667, 0.3557], ["H", 0.3333, 0.5, 0.3557], ["H", 0.5, 0.8333, 0.3557], ["H", 0.5, 0.3333, 0.3557], ["H", 0.6667, 0.6667, 0.3557], ["H", 0.8333, 0.0, 0.3557], ["H", 0.6667, 0.1667, 0.3557], ["H", 0.8333, 0.5, 0.3557], ["H", 0.0, 0.8333, 0.3557], ["H", 0.0, 0.3333, 0.3557], ["Si", 0.9937, 0.495, 0.0002], ["Si", 0.1626, 0.8257, 0.0001], ["Si", 0.9956, 0.0008, 0.0008], ["Si", 0.167, 0.3324, 0.9981], ["Si", 0.3278, 0.6625, 0.9987], ["Si", 0.3307, 0.1673, 0.9987], ["Si", 0.4943, 0.499, 0.9988], ["Si", 0.6632, 0.8276, 0.0005], ["Si", 0.499, 0.9989, 0.0076], ["Si", 0.6619, 0.3354, 0.9994], ["Si", 0.8321, 0.6651, 0.9998], ["Si", 0.8286, 0.1662, 0.9969], ["C", 0.1625, 0.662, 0.0144], ["C", 0.33, 0.9978, 0.0129], ["C", 0.1647, 0.1655, 0.0139], ["C", 0.3303, 0.4994, 0.0142], ["C", 0.4969, 0.8303, 0.0141], ["C", 0.4958, 0.3327, 0.0137], ["C", 0.6637, 0.6628, 0.014], ["C", 0.8277, 0.9993, 0.0137], ["C", 0.6649, 0.1684, 0.014], ["C", 0.8298, 0.498, 0.0145], ["C", 0.9999, 0.8339, 0.0142], ["C", 0.9971, 0.3292, 0.0128], ["Si", 0.1654, 0.665, 0.0572], ["Si", 0.3321, 0.9998, 0.0577], ["Si", 0.1666, 0.1672, 0.0569], ["Si", 0.3323, 0.4995, 0.0569], ["Si", 0.4994, 0.8321, 0.058], ["Si", 0.4992, 0.334, 0.0569], ["Si", 0.6662, 0.6655, 0.0571], ["Si", 0.8328, 0.0004, 0.0569], ["Si", 0.6675, 0.1678, 0.0578], ["Si", 0.8326, 0.4999, 0.0572], ["Si", 0.9999, 0.8333, 0.0572], ["Si", 0.9998, 0.3323, 0.0564], ["C", 0.1667, 0.5, 0.0715], ["C", 0.3333, 0.8333, 0.0715], ["C", 0.1667, 1.0, 0.0715], ["C", 0.3333, 0.3333, 0.0715], ["C", 0.5, 0.6667, 0.0715], ["C", 0.5, 0.1667, 0.0715], ["C", 0.6667, 0.5, 0.0715], ["C", 0.8333, 0.8333, 0.0715], ["C", 0.6667, 1.0, 0.0715], ["C", 0.8333, 0.3333, 0.0715], ["C", 0.0, 0.6667, 0.0715], ["C", 0.0, 0.1667, 0.0715], ["Si", 0.1667, 0.5, 0.1146], ["Si", 0.3333, 0.8333, 0.1146], ["Si", 0.1667, 1.0, 0.1146], ["Si", 0.3333, 0.3333, 0.1146], ["Si", 0.5, 0.6667, 0.1146], ["Si", 0.5, 0.1667, 0.1146], ["Si", 0.6667, 0.5, 0.1146], ["Si", 0.8333, 0.8333, 0.1146], ["Si", 0.6667, 1.0, 0.1146], ["Si", 0.8333, 0.3333, 0.1146], ["Si", 0.0, 0.6667, 0.1146], ["Si", 0.0, 0.1667, 0.1146], ["C", 0.1667, 0.6667, 0.1289], ["C", 0.3333, 0.0, 0.1289], ["C", 0.1667, 0.1667, 0.1289], ["C", 0.3333, 0.5, 0.1289], ["C", 0.5, 0.8333, 0.1289], ["C", 0.5, 0.3333, 0.1289], ["C", 0.6667, 0.6667, 0.1289], ["C", 0.8333, 0.0, 0.1289], ["C", 0.6667, 0.1667, 0.1289], ["C", 0.8333, 0.5, 0.1289], ["C", 0.0, 0.8333, 0.1289], ["C", 0.0, 0.3333, 0.1289], ["Si", 0.1667, 0.6667, 0.1719], ["Si", 0.3333, 0.0, 0.1719], ["Si", 0.1667, 0.1667, 0.1719], ["Si", 0.3333, 0.5, 0.1719], ["Si", 0.5, 0.8333, 0.1719], ["Si", 0.5, 0.3333, 0.1719], ["Si", 0.6667, 0.6667, 0.1719], ["Si", 0.8333, 0.0, 0.1719], ["Si", 0.6667, 0.1667, 0.1719], ["Si", 0.8333, 0.5, 0.1719], ["Si", 0.0, 0.8333, 0.1719], ["Si", 0.0, 0.3333, 0.1719], ["C", 1.0, 0.5, 0.1861], ["C", 0.1667, 0.8333, 0.1861], ["C", 0.0, 0.0, 0.1861], ["C", 0.1667, 0.3333, 0.1861], ["C", 0.3333, 0.6667, 0.1861], ["C", 0.3333, 0.1667, 0.1861], ["C", 0.5, 0.5, 0.1861], ["C", 0.6667, 0.8333, 0.1861], ["C", 0.5, 1.0, 0.1861], ["C", 0.6667, 0.3333, 0.1861], ["C", 0.8333, 0.6667, 0.1861], ["C", 0.8333, 0.1667, 0.1861], ["Si", 1.0, 0.5, 0.2292], ["Si", 0.1667, 0.8333, 0.2292], ["Si", 0.0, 0.0, 0.2292], ["Si", 0.1667, 0.3333, 0.2292], ["Si", 0.3333, 0.6667, 0.2292], ["Si", 0.3333, 0.1667, 0.2292], ["Si", 0.5, 0.5, 0.2292], ["Si", 0.6667, 0.8333, 0.2292], ["Si", 0.5, 1.0, 0.2292], ["Si", 0.6667, 0.3333, 0.2292], ["Si", 0.8333, 0.6667, 0.2292], ["Si", 0.8333, 0.1667, 0.2292], ["C", 0.1667, 0.6667, 0.2435], ["C", 0.3333, 0.0, 0.2435], ["C", 0.1667, 0.1667, 0.2435], ["C", 0.3333, 0.5, 0.2435], ["C", 0.5, 0.8333, 0.2435], ["C", 0.5, 0.3333, 0.2435], ["C", 0.6667, 0.6667, 0.2435], ["C", 0.8333, 0.0, 0.2435], ["C", 0.6667, 0.1667, 0.2435], ["C", 0.8333, 0.5, 0.2435], ["C", 0.0, 0.8333, 0.2435], ["C", 0.0, 0.3333, 0.2435], ["H", 0.1667, 0.6667, 0.2679], ["H", 0.3333, 0.0, 0.2679], ["H", 0.1667, 0.1667, 0.2679], ["H", 0.3333, 0.5, 0.2679], ["H", 0.5, 0.8333, 0.2679], ["H", 0.5, 0.3333, 0.2679], ["H", 0.6667, 0.6667, 0.2679], ["H", 0.8333, 0.0, 0.2679], ["H", 0.6667, 0.1667, 0.2679], ["H", 0.8333, 0.5, 0.2679], ["H", 0.0, 0.8333, 0.2679], ["H", 0.0, 0.3333, 0.2679], ["Hf", 0.9328, 0.1312, 0.8093], ["O", 0.8205, 0.6681, 0.6615], ["N", 0.4311, 0.9608, 0.7665], ["Ti", 0.6234, 0.093, 0.7487], ["O", 0.6629, 0.1806, 0.8991], ["Hf", 0.1477, 0.1961, 0.7556], ["O", 0.4798, 0.4969, 0.9614], ["O", 0.1576, 0.8116, 0.9625], ["N", 0.7635, 0.6842, 0.8622], ["Hf", 0.2516, 0.7336, 0.7623], ["O", 0.3659, 0.884, 0.8626], ["O", 0.2146, 0.4315, 0.8513], ["O", 0.3175, 0.794, 0.7156], ["O", 0.1835, 0.3302, 0.9613], ["O", 0.5024, 0.6922, 0.8488], ["N", 0.8693, 0.0925, 0.8914], ["O", 0.1251, 0.8396, 0.7409], ["O", 0.5979, 0.0926, 0.8337], ["O", 0.3545, 0.3611, 0.7759], ["O", 0.2407, 0.1501, 0.7193], ["O", 0.2717, 0.0994, 0.7754], ["Hf", 0.6641, 0.1859, 0.687], ["O", 0.6648, 0.3362, 0.6605], ["O", 0.1761, 0.2874, 0.9003], ["Hf", 0.8735, 0.0365, 0.695], ["N", 0.8076, 0.1637, 0.9582], ["O", 0.9131, 0.754, 0.7976], ["N", 0.0272, 0.5126, 0.661], ["O", 0.2932, 0.6365, 0.9009], ["O", 0.8465, 0.8558, 0.7153], ["Hf", 0.9197, 0.7919, 0.7515], ["Hf", 0.9285, 0.624, 0.8726], ["Hf", 0.9238, 0.9317, 0.8738], ["N", 0.3206, 0.0984, 0.8328], ["Hf", 0.2543, 0.9861, 0.8757], ["O", 0.3315, 0.1704, 0.9617], ["Hf", 0.5024, 0.8271, 0.6932], ["N", 0.669, 0.0109, 0.7161], ["O", 0.4873, 0.3981, 0.8389], ["Hf", 0.0202, 0.3045, 0.8773], ["N", 0.5034, 0.1519, 0.7219], ["Hf", 0.7365, 0.2864, 0.8161], ["N", 0.053, 0.8528, 0.853], ["Hf", 0.3295, 0.3174, 0.9329], ["O", 0.3307, 0.688, 0.6614], ["O", 0.7787, 0.9443, 0.8357], ["Hf", 0.1046, 0.9692, 0.812], ["O", 0.3477, 0.1721, 0.6591], ["Hf", 0.4701, 0.5681, 0.7533], ["N", 0.4734, 0.4978, 0.9026], ["Hf", 0.1499, 0.62, 0.9337], ["O", 0.664, 0.3371, 0.9626], ["Hf", 0.2964, 0.6508, 0.853], ["O", 0.3614, 0.1982, 0.8927], ["N", 0.8502, 0.1893, 0.6649], ["O", 0.7489, 0.4675, 0.8965], ["N", 0.537, 0.6892, 0.7154], ["Hf", 0.9762, 0.3705, 0.7488], ["Hf", 0.6697, 0.7314, 0.8261], ["Ti", 0.0077, 0.6418, 0.8111], ["Hf", 0.3373, 0.308, 0.686], ["O", 0.8357, 0.8322, 0.9145], ["O", 0.8467, 0.6754, 0.9631], ["Hf", 0.0012, 0.8417, 0.9389], ["Hf", 0.2854, 0.286, 0.8612], ["O", 0.0903, 0.5134, 0.7152], ["O", 0.9856, 0.4297, 0.9061], ["O", 0.9924, 0.0158, 0.6619], ["O", 0.351, 0.7458, 0.8086], ["N", 0.1852, 0.3449, 0.6639], ["Ti", 0.0342, 0.3575, 0.6829], ["O", 0.4909, 0.4226, 0.7195], ["N", 0.0143, 0.2243, 0.7207], ["O", 0.8927, 0.2639, 0.8388], ["O", 0.0595, 0.7214, 0.9092], ["N", 0.7779, 0.3061, 0.7278], ["O", 0.9796, 0.9951, 0.9632], ["O", 0.82, 0.4924, 0.8284], ["Ti", 0.4226, 0.2717, 0.8023], ["N", 0.0774, 0.1308, 0.8411], ["Ti", 0.6099, 0.501, 0.8773], ["O", 0.0691, 0.3021, 0.7818], ["Hf", 0.6562, 0.0228, 0.8757], ["O", 0.507, 0.4965, 0.6621], ["N", 0.5937, 0.8783, 0.909], ["Hf", 0.7865, 0.9846, 0.9341], ["O", 0.1029, 0.9902, 0.9042], ["O", 0.1804, 0.83, 0.7992], ["N", 0.5883, 0.2941, 0.7849], ["O", 0.0326, 0.5584, 0.7758], ["Hf", 0.3991, 0.9512, 0.815], ["Hf", 0.4782, 0.6766, 0.9285], ["O", 0.9841, 0.4891, 0.9625], ["Ti", 0.3176, 0.0282, 0.7394], ["N", 0.082, 0.6076, 0.8462], ["Hf", 0.6872, 0.6455, 0.6961], ["O", 0.6715, 0.8423, 0.6627], ["O", 0.6189, 0.6836, 0.7829], ["N", 0.327, 0.667, 0.9602], ["O", 0.7873, 0.1888, 0.7813], ["N", 0.7697, 0.5933, 0.7345], ["O", 0.2956, 0.5777, 0.7582], ["Hf", 0.7855, 0.3181, 0.931], ["O", 0.1607, 0.8179, 0.6614], ["Hf", 0.6381, 0.3761, 0.7407], ["Ti", 0.1632, 0.674, 0.6835], ["O", 0.5175, 0.0047, 0.6614], ["O", 0.6488, 0.8135, 0.9635], ["N", 0.9859, 0.0147, 0.7771]]}, "structure_after_r2scan": {"lattice_angstrom": [[9.228, 5.328, 0.0], [-9.228, 5.328, 0.0], [0.0, 0.0, 43.95]], "sites_fractional": [["Si", 0.005, 0.5038, 0.6224], ["Si", 0.1667, 0.8334, 0.6238], ["Si", 0.0017, 0.0037, 0.6247], ["Si", 0.1733, 0.3368, 0.6238], ["Si", 0.3346, 0.6705, 0.6229], ["Si", 0.3375, 0.1678, 0.622], ["Si", 0.5047, 0.5026, 0.6239], ["Si", 0.6709, 0.8362, 0.6243], ["Si", 0.5042, 0.0022, 0.6237], ["Si", 0.6692, 0.3382, 0.6232], ["Si", 0.835, 0.6692, 0.6246], ["Si", 0.8395, 0.1724, 0.6246], ["C", 0.17, 0.6703, 0.6082], ["C", 0.3358, 0.9996, 0.6098], ["C", 0.1695, 0.1681, 0.6094], ["C", 0.3381, 0.5045, 0.6099], ["C", 0.5036, 0.8355, 0.6098], ["C", 0.5029, 0.3365, 0.6086], ["C", 0.669, 0.6695, 0.6097], ["C", 0.8351, 0.0033, 0.61], ["C", 0.6703, 0.17, 0.6098], ["C", 0.8365, 0.5035, 0.6096], ["C", 0.0018, 0.8364, 0.6103], ["C", 0.0049, 0.3355, 0.6092], ["Si", 0.1671, 0.6673, 0.5658], ["Si", 0.3335, 0.9994, 0.5664], ["Si", 0.1666, 0.1667, 0.5664], ["Si", 0.3341, 0.5007, 0.5665], ["Si", 0.5007, 0.8336, 0.5665], ["Si", 0.5007, 0.3342, 0.5661], ["Si", 0.6668, 0.6671, 0.5666], ["Si", 0.8334, 0.0005, 0.5667], ["Si", 0.6675, 0.1671, 0.5666], ["Si", 0.8338, 0.5007, 0.5665], ["Si", 0.0001, 0.8338, 0.5669], ["Si", 0.0007, 0.3331, 0.5663], ["C", 0.1667, 0.5, 0.552], ["C", 0.3333, 0.8333, 0.552], ["C", 0.1667, 1.0, 0.552], ["C", 0.3333, 0.3333, 0.552], ["C", 0.5, 0.6667, 0.552], ["C", 0.5, 0.1667, 0.552], ["C", 0.6667, 0.5, 0.552], ["C", 0.8333, 0.8333, 0.552], ["C", 0.6667, 1.0, 0.552], ["C", 0.8333, 0.3333, 0.552], ["C", 0.0, 0.6667, 0.552], ["C", 0.0, 0.1667, 0.552], ["Si", 0.1667, 0.5, 0.509], ["Si", 0.3333, 0.8333, 0.509], ["Si", 0.1667, 1.0, 0.509], ["Si", 0.3333, 0.3333, 0.509], ["Si", 0.5, 0.6667, 0.509], ["Si", 0.5, 0.1667, 0.509], ["Si", 0.6667, 0.5, 0.509], ["Si", 0.8333, 0.8333, 0.509], ["Si", 0.6667, 1.0, 0.509], ["Si", 0.8333, 0.3333, 0.509], ["Si", 0.0, 0.6667, 0.509], ["Si", 0.0, 0.1667, 0.509], ["C", 0.1667, 0.6667, 0.4946], ["C", 0.3333, 0.0, 0.4946], ["C", 0.1667, 0.1667, 0.4946], ["C", 0.3333, 0.5, 0.4946], ["C", 0.5, 0.8333, 0.4946], ["C", 0.5, 0.3333, 0.4946], ["C", 0.6667, 0.6667, 0.4946], ["C", 0.8333, 0.0, 0.4946], ["C", 0.6667, 0.1667, 0.4946], ["C", 0.8333, 0.5, 0.4946], ["C", 0.0, 0.8333, 0.4946], ["C", 0.0, 0.3333, 0.4946], ["Si", 0.1667, 0.6667, 0.4517], ["Si", 0.3333, 0.0, 0.4517], ["Si", 0.1667, 0.1667, 0.4517], ["Si", 0.3333, 0.5, 0.4517], ["Si", 0.5, 0.8333, 0.4517], ["Si", 0.5, 0.3333, 0.4517], ["Si", 0.6667, 0.6667, 0.4517], ["Si", 0.8333, 0.0, 0.4517], ["Si", 0.6667, 0.1667, 0.4517], ["Si", 0.8333, 0.5, 0.4517], ["Si", 0.0, 0.8333, 0.4517], ["Si", 0.0, 0.3333, 0.4517], ["C", 1.0, 0.5, 0.4375], ["C", 0.1667, 0.8333, 0.4375], ["C", 0.0, 0.0, 0.4375], ["C", 0.1667, 0.3333, 0.4375], ["C", 0.3333, 0.6667, 0.4375], ["C", 0.3333, 0.1667, 0.4375], ["C", 0.5, 0.5, 0.4375], ["C", 0.6667, 0.8333, 0.4375], ["C", 0.5, 1.0, 0.4375], ["C", 0.6667, 0.3333, 0.4375], ["C", 0.8333, 0.6667, 0.4375], ["C", 0.8333, 0.1667, 0.4375], ["Si", 1.0, 0.5, 0.3944], ["Si", 0.1667, 0.8333, 0.3944], ["Si", 0.0, 0.0, 0.3944], ["Si", 0.1667, 0.3333, 0.3944], ["Si", 0.3333, 0.6667, 0.3944], ["Si", 0.3333, 0.1667, 0.3944], ["Si", 0.5, 0.5, 0.3944], ["Si", 0.6667, 0.8333, 0.3944], ["Si", 0.5, 1.0, 0.3944], ["Si", 0.6667, 0.3333, 0.3944], ["Si", 0.8333, 0.6667, 0.3944], ["Si", 0.8333, 0.1667, 0.3944], ["C", 0.1667, 0.6667, 0.38], ["C", 0.3333, 0.0, 0.38], ["C", 0.1667, 0.1667, 0.38], ["C", 0.3333, 0.5, 0.38], ["C", 0.5, 0.8333, 0.38], ["C", 0.5, 0.3333, 0.38], ["C", 0.6667, 0.6667, 0.38], ["C", 0.8333, 0.0, 0.38], ["C", 0.6667, 0.1667, 0.38], ["C", 0.8333, 0.5, 0.38], ["C", 0.0, 0.8333, 0.38], ["C", 0.0, 0.3333, 0.38], ["H", 0.1667, 0.6667, 0.3557], ["H", 0.3333, 0.0, 0.3557], ["H", 0.1667, 0.1667, 0.3557], ["H", 0.3333, 0.5, 0.3557], ["H", 0.5, 0.8333, 0.3557], ["H", 0.5, 0.3333, 0.3557], ["H", 0.6667, 0.6667, 0.3557], ["H", 0.8333, 0.0, 0.3557], ["H", 0.6667, 0.1667, 0.3557], ["H", 0.8333, 0.5, 0.3557], ["H", 0.0, 0.8333, 0.3557], ["H", 0.0, 0.3333, 0.3557], ["Si", 0.9928, 0.4933, 0.0], ["Si", 0.1621, 0.8247, 0.9999], ["Si", 0.995, 0.9987, 0.0007], ["Si", 0.1664, 0.3306, 0.9983], ["Si", 0.3261, 0.6606, 0.9991], ["Si", 0.3302, 0.1654, 0.9988], ["Si", 0.4935, 0.4971, 0.999], ["Si", 0.6631, 0.8256, 0.0009], ["Si", 0.4988, 0.9978, 0.0071], ["Si", 0.6616, 0.3336, 0.9994], ["Si", 0.8311, 0.6634, 0.9997], ["Si", 0.8281, 0.1642, 0.997], ["C", 0.1611, 0.6608, 0.0145], ["C", 0.3297, 0.9963, 0.013], ["C", 0.1639, 0.1636, 0.014], ["C", 0.3298, 0.4978, 0.0144], ["C", 0.4963, 0.8291, 0.0142], ["C", 0.4955, 0.3312, 0.0137], ["C", 0.663, 0.6607, 0.0143], ["C", 0.8276, 0.9977, 0.0138], ["C", 0.6644, 0.1669, 0.014], ["C", 0.8292, 0.4966, 0.0144], ["C", 0.999, 0.8324, 0.0142], ["C", 0.9969, 0.3283, 0.0129], ["Si", 0.165, 0.6647, 0.0571], ["Si", 0.3321, 0.9996, 0.0576], ["Si", 0.1664, 0.1668, 0.0568], ["Si", 0.3322, 0.4992, 0.0569], ["Si", 0.4993, 0.8321, 0.0579], ["Si", 0.4992, 0.3337, 0.0567], ["Si", 0.6661, 0.665, 0.0571], ["Si", 0.8328, 0.0002, 0.0569], ["Si", 0.6672, 0.1674, 0.0576], ["Si", 0.8325, 0.4997, 0.0571], ["Si", 0.9997, 0.8328, 0.0571], ["Si", 0.9998, 0.332, 0.0563], ["C", 0.1667, 0.5, 0.0715], ["C", 0.3333, 0.8333, 0.0715], ["C", 0.1667, 1.0, 0.0715], ["C", 0.3333, 0.3333, 0.0715], ["C", 0.5, 0.6667, 0.0715], ["C", 0.5, 0.1667, 0.0715], ["C", 0.6667, 0.5, 0.0715], ["C", 0.8333, 0.8333, 0.0715], ["C", 0.6667, 1.0, 0.0715], ["C", 0.8333, 0.3333, 0.0715], ["C", 0.0, 0.6667, 0.0715], ["C", 0.0, 0.1667, 0.0715], ["Si", 0.1667, 0.5, 0.1146], ["Si", 0.3333, 0.8333, 0.1146], ["Si", 0.1667, 1.0, 0.1146], ["Si", 0.3333, 0.3333, 0.1146], ["Si", 0.5, 0.6667, 0.1146], ["Si", 0.5, 0.1667, 0.1146], ["Si", 0.6667, 0.5, 0.1146], ["Si", 0.8333, 0.8333, 0.1146], ["Si", 0.6667, 1.0, 0.1146], ["Si", 0.8333, 0.3333, 0.1146], ["Si", 0.0, 0.6667, 0.1146], ["Si", 0.0, 0.1667, 0.1146], ["C", 0.1667, 0.6667, 0.1289], ["C", 0.3333, 0.0, 0.1289], ["C", 0.1667, 0.1667, 0.1289], ["C", 0.3333, 0.5, 0.1289], ["C", 0.5, 0.8333, 0.1289], ["C", 0.5, 0.3333, 0.1289], ["C", 0.6667, 0.6667, 0.1289], ["C", 0.8333, 0.0, 0.1289], ["C", 0.6667, 0.1667, 0.1289], ["C", 0.8333, 0.5, 0.1289], ["C", 0.0, 0.8333, 0.1289], ["C", 0.0, 0.3333, 0.1289], ["Si", 0.1667, 0.6667, 0.1719], ["Si", 0.3333, 0.0, 0.1719], ["Si", 0.1667, 0.1667, 0.1719], ["Si", 0.3333, 0.5, 0.1719], ["Si", 0.5, 0.8333, 0.1719], ["Si", 0.5, 0.3333, 0.1719], ["Si", 0.6667, 0.6667, 0.1719], ["Si", 0.8333, 0.0, 0.1719], ["Si", 0.6667, 0.1667, 0.1719], ["Si", 0.8333, 0.5, 0.1719], ["Si", 0.0, 0.8333, 0.1719], ["Si", 0.0, 0.3333, 0.1719], ["C", 1.0, 0.5, 0.1861], ["C", 0.1667, 0.8333, 0.1861], ["C", 0.0, 0.0, 0.1861], ["C", 0.1667, 0.3333, 0.1861], ["C", 0.3333, 0.6667, 0.1861], ["C", 0.3333, 0.1667, 0.1861], ["C", 0.5, 0.5, 0.1861], ["C", 0.6667, 0.8333, 0.1861], ["C", 0.5, 1.0, 0.1861], ["C", 0.6667, 0.3333, 0.1861], ["C", 0.8333, 0.6667, 0.1861], ["C", 0.8333, 0.1667, 0.1861], ["Si", 1.0, 0.5, 0.2292], ["Si", 0.1667, 0.8333, 0.2292], ["Si", 0.0, 0.0, 0.2292], ["Si", 0.1667, 0.3333, 0.2292], ["Si", 0.3333, 0.6667, 0.2292], ["Si", 0.3333, 0.1667, 0.2292], ["Si", 0.5, 0.5, 0.2292], ["Si", 0.6667, 0.8333, 0.2292], ["Si", 0.5, 1.0, 0.2292], ["Si", 0.6667, 0.3333, 0.2292], ["Si", 0.8333, 0.6667, 0.2292], ["Si", 0.8333, 0.1667, 0.2292], ["C", 0.1667, 0.6667, 0.2435], ["C", 0.3333, 0.0, 0.2435], ["C", 0.1667, 0.1667, 0.2435], ["C", 0.3333, 0.5, 0.2435], ["C", 0.5, 0.8333, 0.2435], ["C", 0.5, 0.3333, 0.2435], ["C", 0.6667, 0.6667, 0.2435], ["C", 0.8333, 0.0, 0.2435], ["C", 0.6667, 0.1667, 0.2435], ["C", 0.8333, 0.5, 0.2435], ["C", 0.0, 0.8333, 0.2435], ["C", 0.0, 0.3333, 0.2435], ["H", 0.1667, 0.6667, 0.2679], ["H", 0.3333, 0.0, 0.2679], ["H", 0.1667, 0.1667, 0.2679], ["H", 0.3333, 0.5, 0.2679], ["H", 0.5, 0.8333, 0.2679], ["H", 0.5, 0.3333, 0.2679], ["H", 0.6667, 0.6667, 0.2679], ["H", 0.8333, 0.0, 0.2679], ["H", 0.6667, 0.1667, 0.2679], ["H", 0.8333, 0.5, 0.2679], ["H", 0.0, 0.8333, 0.2679], ["H", 0.0, 0.3333, 0.2679], ["Hf", 0.94, 0.1302, 0.8089], ["O", 0.822, 0.6661, 0.6612], ["N", 0.4368, 0.9579, 0.7665], ["Ti", 0.6287, 0.0899, 0.748], ["O", 0.6456, 0.1686, 0.9005], ["Hf", 0.1533, 0.1933, 0.7551], ["O", 0.4782, 0.4943, 0.9616], ["O", 0.1568, 0.8113, 0.9624], ["N", 0.7548, 0.6745, 0.8627], ["Hf", 0.2561, 0.7313, 0.7623], ["O", 0.3718, 0.8916, 0.8647], ["O", 0.2248, 0.4374, 0.852], ["O", 0.3181, 0.7863, 0.7153], ["O", 0.1821, 0.3269, 0.9615], ["O", 0.5294, 0.7635, 0.8528], ["N", 0.8498, 0.0776, 0.8893], ["O", 0.1318, 0.836, 0.7407], ["O", 0.6057, 0.0856, 0.833], ["O", 0.358, 0.3578, 0.776], ["O", 0.2457, 0.146, 0.7187], ["O", 0.2783, 0.0981, 0.7753], ["Hf", 0.6664, 0.1856, 0.6863], ["O", 0.6657, 0.3353, 0.6604], ["O", 0.1718, 0.2825, 0.9007], ["Hf", 0.8758, 0.0336, 0.6945], ["N", 0.8069, 0.1602, 0.9582], ["O", 0.9208, 0.7466, 0.7957], ["N", 0.0277, 0.5112, 0.661], ["O", 0.2936, 0.6338, 0.9018], ["O", 0.8501, 0.8532, 0.7148], ["Hf", 0.9272, 0.7895, 0.7504], ["Hf", 0.9291, 0.6197, 0.8721], ["Hf", 0.9196, 0.9259, 0.8734], ["N", 0.3224, 0.0943, 0.8327], ["Hf", 0.2529, 0.9868, 0.8756], ["O", 0.3304, 0.1668, 0.9618], ["Hf", 0.5035, 0.8228, 0.6931], ["N", 0.6715, 0.0088, 0.7153], ["O", 0.4882, 0.3999, 0.8391], ["Hf", 0.012, 0.2881, 0.8776], ["N", 0.5076, 0.151, 0.7221], ["Hf", 0.7418, 0.2801, 0.8161], ["N", 0.0489, 0.8468, 0.8527], ["Hf", 0.3262, 0.3124, 0.9332], ["O", 0.3318, 0.6862, 0.6611], ["O", 0.8081, 0.9306, 0.8302], ["Hf", 0.1042, 0.9601, 0.8115], ["O", 0.3474, 0.1728, 0.659], ["Hf", 0.469, 0.563, 0.7534], ["N", 0.4696, 0.4929, 0.9021], ["Hf", 0.1464, 0.6153, 0.9336], ["O", 0.6636, 0.333, 0.9625], ["Hf", 0.2979, 0.6506, 0.8544], ["O", 0.3593, 0.1965, 0.8932], ["N", 0.8517, 0.1881, 0.6649], ["O", 0.7505, 0.462, 0.8969], ["N", 0.5411, 0.6885, 0.7159], ["Hf", 0.9801, 0.367, 0.7486], ["Hf", 0.6585, 0.7261, 0.8281], ["Ti", 0.0118, 0.6361, 0.8108], ["Hf", 0.3394, 0.3089, 0.6858], ["O", 0.832, 0.8286, 0.9142], ["O", 0.8445, 0.6727, 0.9632], ["Hf", 0.9979, 0.8375, 0.9386], ["Hf", 0.2869, 0.2894, 0.8616], ["O", 0.0893, 0.5083, 0.7146], ["O", 0.9816, 0.42, 0.9055], ["O", 0.9925, 0.0124, 0.6615], ["O", 0.3543, 0.7408, 0.8089], ["N", 0.1865, 0.3429, 0.6635], ["Ti", 0.0369, 0.3559, 0.6825], ["O", 0.4945, 0.4213, 0.7196], ["N", 0.0194, 0.2234, 0.7198], ["O", 0.9067, 0.2701, 0.837], ["O", 0.0564, 0.7166, 0.9092], ["N", 0.779, 0.3026, 0.7282], ["O", 0.9791, 0.9914, 0.9632], ["O", 0.8288, 0.4889, 0.8293], ["Ti", 0.4258, 0.2692, 0.8026], ["N", 0.0829, 0.1348, 0.842], ["Ti", 0.6087, 0.4913, 0.8784], ["O", 0.0755, 0.2987, 0.7807], ["Hf", 0.6203, 0.9974, 0.8783], ["O", 0.5057, 0.4938, 0.6618], ["N", 0.5817, 0.8765, 0.9144], ["Hf", 0.7835, 0.9806, 0.9343], ["O", 0.0982, 0.9866, 0.9039], ["O", 0.1863, 0.8271, 0.7995], ["N", 0.5951, 0.2972, 0.7859], ["O", 0.039, 0.5547, 0.7758], ["Hf", 0.4043, 0.9477, 0.8147], ["Hf", 0.4754, 0.6707, 0.9305], ["O", 0.9832, 0.4864, 0.9625], ["Ti", 0.3228, 0.0287, 0.7392], ["N", 0.0927, 0.6155, 0.8468], ["Hf", 0.6899, 0.6441, 0.6959], ["O", 0.6708, 0.8378, 0.6625], ["O", 0.6065, 0.6684, 0.7855], ["N", 0.3217, 0.6617, 0.9607], ["O", 0.7929, 0.1867, 0.7809], ["N", 0.7762, 0.5911, 0.7335], ["O", 0.2941, 0.5714, 0.7573], ["Hf", 0.7796, 0.3098, 0.9305], ["O", 0.1626, 0.8168, 0.6613], ["Hf", 0.6425, 0.3761, 0.7415], ["Ti", 0.164, 0.6723, 0.6834], ["O", 0.5188, 0.0038, 0.6615], ["O", 0.6511, 0.8082, 0.9641], ["N", 0.9958, 0.0133, 0.7762]]}, "definitions": "The barrier for holes is the channel's valence edge less the insulator's, and that for electrons is the insulator's conduction edge less the channel's. By our own rule, the glass's valence edge passes over one filled level for every 20 anions, which in oxides usually puts it 0.2 to 0.7 eV under the highest, and with nitrogen can put it further. Its conduction edge passes over up to as many empty levels that are spread over fewer than ten atoms.", "run_times": ["r²SCAN and HSE06 on the channel's crystal (8 atoms): 8 s on 16 vCPUs (Intel Xeon).", "melt, quench and vibrations of the glass with PET-MAD, 6 runs (104 atoms): 1,511 to 1,883 s each on 4 vCPUs (AMD EPYC).", "r²SCAN relaxation of the glass in the DFT code, 6 runs (104 atoms): 272 to 624 s each on 16 vCPUs (AMD EPYC, Intel Xeon).", "levels of the glass in the DFT code, once with HSE06 and twice with dielectric-dependent PBE0, 6 runs (104 atoms): 432 to 703 s each on 16 vCPUs (AMD EPYC, Intel Xeon).", "melt and quench of the insulator on the channel with PET-MAD, 10 runs (277 atoms): 632 to 1,526 s each on 16 vCPUs (AMD EPYC, Intel Xeon).", "r²SCAN relaxation of the stack in the DFT code, 10 runs (373 atoms): 254 to 580 s each on 16 vCPUs (AMD EPYC, Intel Xeon)."]}